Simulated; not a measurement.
{"formula": "Hf2Mn3Si", "space_group": "C2/m", "property": "magnetic moments under pressure", "method": {"name": "r²SCAN, from cells of slightly less and more volume with the shape and atoms relaxed, at 0 K", "program": "dft", "known_error": "In our tests of r²SCAN on three strongly magnetic metals, the net moment's fall with pressure was within 12% of the measured one in two of them, but three times too small in YFe₂, and in 29 crystals whose d ln m/d ln V was 1 or more, another meta-GGA found no magnetic order in half, and typically differed by a factor of two in the rest."}, "notes": ["r²SCAN can give V, Cr or Mn moments that are too large, or that the real metal lacks, and may then make it far too soft. In one test, on ten metals in which a third or more of the atoms were of those elements and had at least 1 μB, three bulk moduli were 24 to 43% below the measured ones, and the rest within 18%.", "The values leave out spin–orbit coupling.", "The remaining notes are on the crystal's structure and ground state.", "r²SCAN can give a metal moments that are too large, or that the real one lacks, and can choose the wrong order."], "caution": "The crystal's structure or ground state is in some doubt; see the notes after the results.", "values": {"log_moment_slope_with_log_volume": 2.28, "hydrostatic_bulk_modulus_GPa": 111}, "structure": {"cell": {"a": 8.543, "b": 5.103, "c": 5.025, "beta": 124.39}, "sites": [["Hf", "4i", 0.3774, 0, 0.6285], ["Mn", "2a", 0, 0, 0], ["Mn", "4e", 0.25, 0.25, 0], ["Si", "2c", 0, 0, 0.5]], "relaxed_in": "r²SCAN", "starting_structure": "a calculated one from the Alexandria database"}, "ground_state": {"method": "r²SCAN", "program": "dft", "energy_above_hull_meV_per_atom": 60, "magnetic_order": "ferrimagnetic"}, "notes_on_the_results": {"notes": ["With 2% less and more volume (steps of 0.02 in ln V), and the shape and atoms relaxed, in the same magnetic order, the pressure changes by +2.34 and −2.09 GPa, which is a bulk modulus of 111 GPa. Each 1% of volume changes a by 0.36%, b by 0.32% and c by 0.32%, and the angles too.", "The integral of the spin density's size, which is 1.58 μB per atom, changes by −4.56% when squeezed and by +4.58% when stretched, so d ln m/d ln V is 2.28. The net moment changes by −0.042 and +0.045 μB per formula unit.", "The remaining notes are on the crystal's structure and ground state.", "Another structure of this formula, one built by analogy with a form of Hf₂Fe₃Si, in space group P6_3/mmc, lies 10 meV per atom below the crystal."]}, "run_times": {"this_property": ["r²SCAN relaxation in a fixed cell, 7 runs (6 atoms, 10×10×10 k-mesh, spin-polarised): from 20 s (1 step) to 37 s (3 steps) on 16 vCPUs (AMD EPYC), summing to 3.2 min."]}}